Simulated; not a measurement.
{"material": "amorphous Mg₀.₈Al₀.₂O₁.₁ on 4H-SiC", "family": "amorphous insulators on GaN and silicon carbide", "design": {"channel": "4H-SiC", "host": "Mg", "guest": "Al", "share": 0.2, "nitrogen": 0}, "what": "one cell of amorphous Mg₀.₈Al₀.₂O₁.₁", "formula": "Al12Mg48O66", "method": "Quenched from the melt with the learned potential PET-MAD, which also gave the vibrations, and relaxed with its cell in r²SCAN (our DFT code). The gap with vibrations is from one snapshot, so its difference from the gap at rest is noisy. A gap is at Γ. It passes over one filled level for every 20 anions, and up to as many empty ones that are spread over fewer than ten atoms. The optical permittivity is from r²SCAN in VASP.", "check_against_measurements": {"summary": "Barriers for holes were compared with 18 photoemission values from three groups, mostly of simple oxides on GaN. A change of insulator within one group's values was 0.63 eV off, against 1.03 eV for predicting no change, but among the metal oxides alone it was hardly better than predicting no change. Barriers for electrons failed the same check (1.6 eV off, no better than no change), and oxynitrides, the interface's own dipole and the other properties are unchecked.", "properties": {"barrier for holes": {"bar": "missed, with an error in a change of 0.63 eV, where 0.5 was allowed and predicting no change gives 1.03", "least_change_taken_as_resolved": "0.65 eV"}}, "failed": {"barrier for electrons": "an error in a change of 1.63 eV, against a bar of 0.50 and 1.60 for predicting no change"}}, "known_limit": "Against 12 measured cases on GaN and SiC, ten of this method's conduction edges were within about 0.8 eV, as often high as low. MgO's was about 3 eV too low, and that of an oxide of Al and Ti 1.5 eV too high. So a change in the barrier for electrons between insulators was no better than predicting none.", "caveats": ["By our own rule, a cell is partly crystallised if its cations' strongest Bragg peak is over half a perfect crystal's. Glassy ones have 0.15 to 0.4 of it, and some lie between.", "The hybrid's gaps of these glasses can miss those of real films by about 2 eV either way. Silica's is 9.9 eV against a measured 8.9 (Afanas'ev and Stesmans, 2000), and MgO's barriers on GaN are 2.3 eV for holes and 0.1 for electrons, against a measured 1.2 and 2.8 (Supardan and colleagues, 2019)."], "quench_ps": 13.8, "partly_crystallised": false, "density_g_cm3": 2.87, "optical_permittivity_zz": 2.818, "gap_ev": {"r2scan": 3.476, "hse06": 4.462, "dielectric_dependent_pbe0": 6.202, "dielectric_dependent_pbe0_with_vibrations": 5.887}, "cations": {"Al": {"anions_around": 4.0, "median_bond_angstrom": 1.764}, "Mg": {"anions_around": 4.5, "median_bond_angstrom": 2.021}}, "largest_force_left_ev_angstrom": 0.061, "structure_from_learned_potential": {"lattice_angstrom": [[11.392, 0.0, 0.0], [0.0, 11.392, 0.0], [0.0, 0.0, 11.392]], "sites_fractional": [["Mg", 0.8087, 0.921, 0.7419], ["O", 0.4197, 0.1737, 0.1538], ["O", 0.8639, 0.2398, 0.1634], ["O", 0.2652, 0.1536, 0.8084], ["O", 0.7498, 0.1177, 0.9743], ["O", 0.724, 0.4029, 0.8915], ["O", 0.1516, 0.7688, 0.4274], ["Mg", 0.3263, 0.2756, 0.2565], ["O", 0.7214, 0.6534, 0.8745], ["Mg", 0.4439, 0.5685, 0.6391], ["O", 0.4175, 0.9765, 0.6706], ["O", 0.1479, 0.8162, 0.1773], ["O", 0.2233, 0.8412, 0.6639], ["O", 0.8583, 0.0951, 0.7399], ["Mg", 0.5, 0.8713, 0.7823], ["O", 0.5879, 0.49, 0.7085], ["Mg", 0.3135, 0.4223, 0.8225], ["Mg", 0.3777, 0.3493, 0.494], ["Mg", 0.8956, 0.5321, 0.4017], ["Mg", 0.3949, 0.9432, 0.3327], ["O", 0.6233, 0.1624, 0.7738], ["Mg", 0.0047, 0.2679, 0.2887], ["Mg", 0.1362, 0.4642, 0.3493], ["Al", 0.6767, 0.9617, 0.4514], ["Mg", 0.0261, 0.1217, 0.6831], ["Mg", 0.7741, 0.2636, 0.4373], ["Mg", 0.5609, 0.3116, 0.6895], ["Mg", 0.1844, 0.5304, 0.6063], ["O", 0.9405, 0.542, 0.8797], ["Al", 0.9857, 0.23, 0.0594], ["Al", 0.2795, 0.6935, 0.4165], ["Mg", 0.6573, 0.6586, 0.7113], ["Mg", 0.1669, 0.0923, 0.932], ["O", 0.678, 0.8314, 0.3605], ["Mg", 0.9498, 0.571, 0.1667], ["Mg", 0.915, 0.0582, 0.9095], ["Al", 0.7998, 0.5287, 0.9309], ["O", 0.6393, 0.3049, 0.1252], ["O", 0.5601, 0.5743, 0.2579], ["O", 0.5382, 0.0191, 0.4233], ["Mg", 0.7484, 0.8067, 0.9519], ["O", 0.0259, 0.0834, 0.0349], ["Al", 0.7242, 0.175, 0.1188], ["O", 0.489, 0.3234, 0.3558], ["Mg", 0.4118, 0.5514, 0.1674], ["O", 0.2271, 0.3229, 0.3926], ["Al", 0.0258, 0.8523, 0.8279], ["O", 0.2551, 0.5956, 0.2942], ["O", 0.9747, 0.4425, 0.276], ["O", 0.4898, 0.0664, 0.9484], ["Mg", 0.5676, 0.47, 0.8788], ["Mg", 0.0738, 0.9884, 0.1691], ["O", 0.6585, 0.915, 0.8455], ["Al", 0.6317, 0.0598, 0.8913], ["Al", 0.579, 0.4521, 0.3615], ["O", 0.3397, 0.1009, 0.3767], ["O", 0.3039, 0.4141, 0.6453], ["O", 0.8938, 0.4325, 0.6711], ["Mg", 0.1872, 0.4148, 0.0683], ["Mg", 0.1819, 0.1418, 0.4213], ["O", 0.4251, 0.2291, 0.6191], ["Mg", 0.613, 0.9119, 0.1969], ["Mg", 0.2421, 0.7133, 0.7704], ["Mg", 0.9203, 0.024, 0.3717], ["O", 0.5128, 0.7364, 0.6693], ["O", 0.4049, 0.7883, 0.4091], ["O", 0.9523, 0.8861, 0.4681], ["Mg", 0.0166, 0.3865, 0.8188], ["Mg", 0.4761, 0.3048, 0.0555], ["Al", 0.4033, 0.0408, 0.0784], ["Mg", 0.098, 0.5925, 0.9145], ["O", 0.0517, 0.4941, 0.5002], ["O", 0.7705, 0.0888, 0.4457], ["O", 0.0781, 0.0001, 0.8056], ["Mg", 0.8101, 0.7997, 0.2461], ["Mg", 0.6474, 0.625, 0.1142], ["O", 0.8904, 0.8864, 0.8988], ["O", 0.2574, 0.0066, 0.0441], ["Al", 0.1956, 0.6723, 0.1677], ["O", 0.519, 0.5756, 0.0114], ["Mg", 0.2547, 0.8396, 0.0167], ["O", 0.9261, 0.9187, 0.2327], ["O", 0.9431, 0.2605, 0.914], ["Mg", 0.8359, 0.7909, 0.5432], ["Mg", 0.5253, 0.1519, 0.2961], ["O", 0.7213, 0.917, 0.5943], ["O", 0.3894, 0.8084, 0.8987], ["Mg", 0.7768, 0.394, 0.1885], ["O", 0.7349, 0.4213, 0.3613], ["Mg", 0.2447, 0.0019, 0.7115], ["O", 0.909, 0.6734, 0.3019], ["O", 0.7883, 0.6308, 0.5901], ["Mg", 0.733, 0.4585, 0.6122], ["O", 0.1715, 0.0974, 0.5847], ["O", 0.5309, 0.5348, 0.4822], ["Mg", 0.9386, 0.6065, 0.7074], ["Mg", 0.7819, 0.2515, 0.8464], ["O", 0.0734, 0.2921, 0.6787], ["O", 0.4486, 0.9275, 0.173], ["O", 0.6992, 0.7885, 0.1142], ["O", 0.7972, 0.5371, 0.0901], ["O", 0.3462, 0.4009, 0.1325], ["O", 0.4583, 0.3329, 0.876], ["O", 0.3199, 0.6741, 0.0758], ["Mg", 0.433, 0.1631, 0.8081], ["Mg", 0.7305, 0.1228, 0.6266], ["O", 0.3623, 0.587, 0.8215], ["Mg", 0.556, 0.694, 0.4004], ["Al", 0.4095, 0.6641, 0.9464], ["O", 0.0612, 0.1026, 0.31], ["Al", 0.9908, 0.3657, 0.5711], ["O", 0.1032, 0.5735, 0.0955], ["O", 0.3079, 0.6367, 0.5554], ["O", 0.9515, 0.7987, 0.6953], ["Mg", 0.2401, 0.246, 0.6639], ["O", 0.9424, 0.2757, 0.4575], ["O", 0.1331, 0.7697, 0.9039], ["Mg", 0.4252, 0.0832, 0.5353], ["O", 0.1655, 0.426, 0.9032], ["Mg", 0.0267, 0.8058, 0.3239], ["Mg", 0.3811, 0.8165, 0.5887], ["O", 0.1112, 0.6033, 0.7347], ["O", 0.6967, 0.2903, 0.5858], ["Mg", 0.084, 0.8363, 0.5673], ["O", 0.6604, 0.0737, 0.2104], ["O", 0.1008, 0.2909, 0.1379]]}, "structure_after_r2scan": {"lattice_angstrom": [[11.42, -0.005, -0.04], [-0.005, 11.361, -0.017], [-0.04, -0.017, 11.355]], "sites_fractional": [["Mg", 0.8088, 0.9212, 0.7423], ["O", 0.4201, 0.1733, 0.1527], ["O", 0.8645, 0.2392, 0.1634], ["O", 0.2656, 0.1547, 0.8094], ["O", 0.7498, 0.118, 0.9744], ["O", 0.7238, 0.4034, 0.8909], ["O", 0.1515, 0.7685, 0.4281], ["Mg", 0.3262, 0.2749, 0.2554], ["O", 0.7227, 0.6539, 0.873], ["Mg", 0.4433, 0.5683, 0.6393], ["O", 0.4168, 0.9772, 0.671], ["O", 0.1496, 0.8174, 0.1785], ["O", 0.2231, 0.8413, 0.6649], ["O", 0.8589, 0.0954, 0.739], ["Mg", 0.4998, 0.8717, 0.7831], ["O", 0.5877, 0.4899, 0.7083], ["Mg", 0.3139, 0.422, 0.8234], ["Mg", 0.3784, 0.3498, 0.4937], ["Mg", 0.8956, 0.5313, 0.4016], ["Mg", 0.3938, 0.9425, 0.3314], ["O", 0.6233, 0.1615, 0.7734], ["Mg", 0.0049, 0.2679, 0.289], ["Mg", 0.1356, 0.4643, 0.3494], ["Al", 0.6764, 0.9614, 0.451], ["Mg", 0.0258, 0.1217, 0.6817], ["Mg", 0.7735, 0.2628, 0.4374], ["Mg", 0.561, 0.3111, 0.6895], ["Mg", 0.1845, 0.5298, 0.6069], ["O", 0.9405, 0.5419, 0.8806], ["Al", 0.9859, 0.2303, 0.06], ["Al", 0.279, 0.6933, 0.4168], ["Mg", 0.6567, 0.6586, 0.7103], ["Mg", 0.1665, 0.0946, 0.9323], ["O", 0.6778, 0.8305, 0.3602], ["Mg", 0.9507, 0.5706, 0.1664], ["Mg", 0.9146, 0.059, 0.9096], ["Al", 0.8001, 0.5291, 0.9307], ["O", 0.64, 0.3049, 0.1262], ["O", 0.5603, 0.5747, 0.2584], ["O", 0.5382, 0.0182, 0.4229], ["Mg", 0.7491, 0.8072, 0.9518], ["O", 0.0262, 0.0839, 0.0348], ["Al", 0.7245, 0.175, 0.1194], ["O", 0.4893, 0.3232, 0.3556], ["Mg", 0.412, 0.5515, 0.1671], ["O", 0.2276, 0.3234, 0.392], ["Al", 0.0255, 0.8526, 0.8287], ["O", 0.2552, 0.5949, 0.2943], ["O", 0.974, 0.4421, 0.2755], ["O", 0.4902, 0.0658, 0.9475], ["Mg", 0.5677, 0.4702, 0.8789], ["Mg", 0.073, 0.9889, 0.1694], ["O", 0.659, 0.9155, 0.8453], ["Al", 0.6316, 0.0601, 0.8916], ["Al", 0.5789, 0.4522, 0.3619], ["O", 0.3394, 0.1003, 0.376], ["O", 0.3046, 0.4141, 0.6454], ["O", 0.8938, 0.4323, 0.6701], ["Mg", 0.1874, 0.4145, 0.0684], ["Mg", 0.1827, 0.1422, 0.4211], ["O", 0.425, 0.2286, 0.6183], ["Mg", 0.6127, 0.9116, 0.1958], ["Mg", 0.2413, 0.7133, 0.7713], ["Mg", 0.9205, 0.0246, 0.3715], ["O", 0.5121, 0.7364, 0.6696], ["O", 0.4039, 0.7882, 0.4094], ["O", 0.9522, 0.8865, 0.4687], ["Mg", 0.0166, 0.3864, 0.8189], ["Mg", 0.4771, 0.3051, 0.056], ["Al", 0.4036, 0.0405, 0.0766], ["Mg", 0.0981, 0.5923, 0.9147], ["O", 0.0513, 0.4935, 0.5003], ["O", 0.7706, 0.0879, 0.4457], ["O", 0.078, 0.0004, 0.8053], ["Mg", 0.8102, 0.7995, 0.246], ["Mg", 0.6477, 0.625, 0.1149], ["O", 0.8911, 0.8866, 0.8996], ["O", 0.2578, 0.0073, 0.0426], ["Al", 0.1965, 0.673, 0.168], ["O", 0.5191, 0.5765, 0.0116], ["Mg", 0.255, 0.84, 0.0167], ["O", 0.926, 0.9185, 0.2322], ["O", 0.9432, 0.2608, 0.9142], ["Mg", 0.8357, 0.7914, 0.543], ["Mg", 0.5256, 0.1514, 0.2954], ["O", 0.7211, 0.9167, 0.5942], ["O", 0.3889, 0.8091, 0.8989], ["Mg", 0.7777, 0.3941, 0.1891], ["O", 0.7345, 0.4215, 0.3621], ["Mg", 0.2448, 0.0024, 0.7124], ["O", 0.9095, 0.673, 0.3018], ["O", 0.788, 0.6311, 0.59], ["Mg", 0.7329, 0.458, 0.6128], ["O", 0.171, 0.0968, 0.5845], ["O", 0.53, 0.5348, 0.4823], ["Mg", 0.9383, 0.6064, 0.708], ["Mg", 0.7818, 0.2518, 0.8465], ["O", 0.0739, 0.292, 0.6786], ["O", 0.4486, 0.9274, 0.1721], ["O", 0.6993, 0.7884, 0.1136], ["O", 0.7975, 0.5376, 0.0903], ["O", 0.3465, 0.4007, 0.132], ["O", 0.4589, 0.3324, 0.8758], ["O", 0.3198, 0.6745, 0.0758], ["Mg", 0.4333, 0.1628, 0.8072], ["Mg", 0.7292, 0.1217, 0.6265], ["O", 0.362, 0.5872, 0.8219], ["Mg", 0.5544, 0.6944, 0.4015], ["Al", 0.4094, 0.665, 0.9468], ["O", 0.0613, 0.1029, 0.3103], ["Al", 0.9907, 0.3652, 0.5711], ["O", 0.1037, 0.5739, 0.096], ["O", 0.3071, 0.6363, 0.5556], ["O", 0.9514, 0.7988, 0.6955], ["Mg", 0.2405, 0.2458, 0.6633], ["O", 0.9412, 0.2749, 0.4575], ["O", 0.1325, 0.77, 0.9049], ["Mg", 0.4254, 0.0825, 0.5346], ["O", 0.1659, 0.4259, 0.9029], ["Mg", 0.0269, 0.8063, 0.3239], ["Mg", 0.3801, 0.8162, 0.5897], ["O", 0.1103, 0.6033, 0.7345], ["O", 0.6963, 0.2896, 0.5859], ["Mg", 0.0839, 0.8361, 0.568], ["O", 0.6604, 0.0734, 0.2102], ["O", 0.1014, 0.291, 0.1385]]}, "run_times": ["r²SCAN and HSE06 on the channel's crystal in our DFT code (8 atoms): 8 s on 16 vCPUs (Intel Xeon).", "melt, quench and vibrations of the glass with PET-MAD, 6 runs (126 atoms): 2,616 to 4,400 s each on 4 vCPUs (AMD EPYC).", "r²SCAN relaxation of the glass in our DFT code, 6 runs (126 atoms): 61 to 354 s each on 16 vCPUs (AMD EPYC, Intel Xeon).", "levels of the glass in our DFT code, once with HSE06 and twice with dielectric-dependent PBE0, 6 runs (126 atoms): 252 to 393 s each on 16 vCPUs (AMD EPYC, Intel Xeon).", "melt and quench of the insulator on the channel with PET-MAD, 10 runs (306 atoms): 927 to 3,823 s each on 16 vCPUs (AMD EPYC, Intel Xeon).", "r²SCAN relaxation of the stack in our DFT code, 10 runs (402 atoms): 148 to 509 s each on 16 vCPUs (AMD EPYC, Intel Xeon)."]}